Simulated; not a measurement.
{"property": "XPS core-level shifts at a defect", "host": "bixbyite In₂O₃", "formula": "In2O3", "space_group": "Ia-3", "defect": "a vacancy of In", "symbol": "v_In(-3)", "charge": -3, "series": ["Core-level shifts of the host's atoms around native defects in bixbyite In₂O₃"], "method": "Every value is calculated by DFT, and not measured, in the plane-wave PAW program VASP 6.6.1. The cell has 160 sites, on a lattice from r²SCAN in our DFT code, with one mean-value k-point, a cutoff of 410 eV and the PAW files In_d and O. The start is the lowest state of this charge in an earlier search of many sites, shapes and spins, in r²SCAN and HSE06. Its relaxation is in the meta-GGA r²SCAN, as a closed shell. That state's bonds, charges and core levels are used to choose at most three atoms, within 5.5 Å of the defect. On that structure, r²SCAN, the screened hybrid HSE06 and the GGA PBEsol give each one's binding energy as the difference of two total energies (ΔSCF), without and with a whole core hole. Its electron leaves the cell, the valence electrons relax, and the atoms and the other core electrons are held. The hole has no spin, and there is no spin–orbit coupling. Such an energy holds a constant of the PAW file, so only its shift is given, from a reference in the same supercell. Our own code aligns each cell with the perfect one by its far atoms' core levels, and takes out the potential of a charged defect's images, as Kumagai and Oba's point charges (Phys. Rev. B 89, 195205) in the crystal's calculated static permittivity. Bader charges are from critic2, with the smooth valence density summed in the whole density's basins, so they can differ from all-electron ones. The warm-ups start from neutral atoms' density, which in a charged cell draws a harmless warning from VASP's mixer (BRMIX).", "definitions": "A positive shift is to a higher binding energy. It's that between two peaks of one sample, with one Fermi level, in the limit of few defects. A defect that moves the Fermi level also moves all the peaks together, which isn't counted. A charged defect's own potential is counted, with no screening by free carriers or by a nearby defect of the other sign. The initial-state part is from the Kohn–Sham core level in the ground state, and the screening part is the rest, which is negative where the electrons screen the hole better than at the reference. The final state is the one that an SCF with a closed shell reached, and there are no satellites, widths or intensities. Few atoms lie beside a dilute defect, so a shift doesn't show that its peak could be seen. A small v is a vacancy.", "lab_check": "This method missed its lab check, whose mark was a mean miss of 25%. On 36 shifts of a host's atom with one or two known bonds changed, r²SCAN's mean miss was 0.63 eV, or 56% of the measured shifts' mean size (59% in HSE06 and 52% in PBEsol). Of the 34 that were measured at 0.3 eV or more, it gave 33 the right sign and 1 almost no shift, but it gave the smaller shift of Si–H in silicon the wrong sign. All are lines of O, C, Si, Ge or As, so no metal's line was checked, and none was measured at a lone defect in a bulk crystal. They are of the same bond at a surface, at an interface or in a film, where its strain, screening and charge differ. Our shift was too large in 13 of the 14 where our defect was charged (mostly O–H), and too small in 15 of the 22 where it was neutral. On 6 shifts between two forms of a guest, mostly in heavily doped or implanted samples, r²SCAN's mean miss was 2.55 eV (89%), with every sign right. Most of that miss is from two shifts in SiO₂ between forms of opposite charge, which it made about 2.5 times too large.", "known_error": "In our tests in r²SCAN, a cell about twice as large moved 35 shifts at 16 charged defects by a mean 0.02 eV (1.5% of their mean size) and at most 0.08, and 12 shifts at 6 neutral ones by a mean 0.04 eV (6%) and at most 0.15, at a deep defect in silicon. A cutoff of 600 eV with harder PAW files for the light elements moved 20 shifts by a mean 0.01 eV (0.7%). Like atoms' core levels in the perfect cells differ by up to 0.04 eV, and mostly by under 0.01, so a shift of under 0.1 eV means little. Searching 61 defects again, with three times the random moves, found a lower state at 7 of their 183 stable charges (4%).", "lines": [{"line": "O 1s", "atom": "O5", "which": "the O whose bonds the defect changes most, or one of several such, which is on or near a site of its own, 2.5 Å from the nearest part of the defect", "neighbours_in_r²SCAN": "3 In at 2.04 to 2.13 Å", "Bader_charge_in_r²SCAN_e": -1.26, "against": "the line of O in the perfect crystal", "shift_eV": {"r²SCAN": -1.77, "HSE06": -1.81, "PBEsol": -1.7}, "agreement_between_methods": "The three methods agree on the sign. They span 0.11 eV, or 6% of their mean size.", "parts_in_r²SCAN_eV": {"initial_state": -1.87, "screening": 0.1}, "alignment_and_images_included_in_r²SCAN_eV": -0.99, "reference_sites_in_r²SCAN": [{"neighbours": "4 In at 2.13 to 2.23 Å", "Bader_charge_e": -1.29}]}, {"line": "In 3d", "atom": "In9", "which": "of the In at and around the defect, the one with the largest initial-state shift, which is on or near a site of its own, 3.3 Å from the nearest part of the defect", "neighbours_in_r²SCAN": "6 O at 2.08 to 2.31 Å", "Bader_charge_in_r²SCAN_e": 1.93, "against": "the line of In on the same kind of site in the perfect crystal", "shift_eV": {"r²SCAN": -1.27, "HSE06": -1.29, "PBEsol": -1.2}, "shift_from_the_mean_line_of_all_its_sites_eV": {"r²SCAN": -1.25, "HSE06": -1.28, "PBEsol": -1.19}, "agreement_between_methods": "The three methods agree on the sign. They span 0.09 eV, or 7% of their mean size.", "parts_in_r²SCAN_eV": {"initial_state": -1.27, "screening": 0.0}, "alignment_and_images_included_in_r²SCAN_eV": -0.97, "reference_sites_in_r²SCAN": [{"share": 0.25, "neighbours": "6 O at 2.18 Å", "Bader_charge_e": 1.94, "shift_from_the_mean_eV": -0.04}, {"is_this_atom's": true, "share": 0.75, "neighbours": "6 O at 2.13 to 2.23 Å", "Bader_charge_e": 1.93, "shift_from_the_mean_eV": 0.01}]}], "structure_in_r²SCAN": {"shape": "A 6-fold site of In is empty. The empty site of In is of kind 1 of 2, which has 6 O at 2.18 Å in the perfect crystal.", "largest_force_eV_per_Å": 0.02, "triplet_above_the_closed_shell_at_this_structure_and_k_point_eV": 2.07, "nearest_and_most_shifted_atoms": {"columns": "atom, x, y and z (Å from the defect's middle), Bader charge (e), and initial-state shift (eV; In 3d and O 1s) from its own site in the perfect crystal, or for one of the defect's own atoms from its reference", "rows": ["O1 -1.162 1.607 1.469 -1.25 -1.87", "O2 1.162 -1.607 -1.470 -1.25 -1.87", "O3 -1.469 1.163 -1.607 -1.26 -1.87", "O4 1.470 -1.163 1.607 -1.26 -1.87", "O5 -1.608 -1.470 1.163 -1.26 -1.87", "O6 1.608 1.470 -1.164 -1.26 -1.87", "In7 -2.162 0.033 2.494 +1.93 -1.27", "In8 -2.494 2.162 -0.033 +1.93 -1.27", "In9 2.162 -0.033 -2.494 +1.93 -1.27", "In10 0.033 2.494 -2.162 +1.93 -1.27", "In11 -0.033 -2.494 2.162 +1.93 -1.27", "In12 2.494 -2.162 0.033 +1.93 -1.27", "In13 -2.872 0.012 -2.540 +1.92 -1.00", "In14 2.872 -0.012 2.540 +1.92 -1.00", "In15 2.540 2.873 -0.012 +1.92 -1.00", "In16 -0.012 2.540 2.873 +1.92 -1.00"]}, "primitive_cell_Å": ["5.0785 5.0785 5.0785", "5.0785 -5.0785 -5.0785", "-5.0785 5.0785 -5.0785"], "supercell_matrix": [[-1, 1, 0], [-1, -1, -2], [-1, -2, -1]], "nearest_image_Å": 14.4}, "run_times": ["r²SCAN relaxation in VASP, with core levels and a triplet's single point (159 atoms): 1,598 s on 16 vCPUs (AMD EPYC).", "r²SCAN relaxation of the perfect cell in VASP, with core levels and Bader charges (160 atoms): 545 s on 16 vCPUs (AMD EPYC).", "r²SCAN single point in VASP, and its Bader charges in critic2, 2 runs (159 to 160 atoms): 446 to 965 s each on 16 vCPUs (AMD EPYC).", "r²SCAN single points without a core hole and with each, in VASP, from a semilocal warm-up, 3 runs (159 to 160 atoms): 1,413 to 2,514 s each on 16 vCPUs (AMD EPYC, Intel Xeon).", "HSE06 single point without a core hole, in VASP, from a semilocal warm-up, 2 runs (159 to 160 atoms): 1,614 to 2,164 s each on 16 vCPUs (Intel Xeon).", "HSE06 single point with a core hole, in VASP, from a semilocal warm-up, 5 runs (159 to 160 atoms): 1,283 to 2,764 s each on 16 vCPUs (AMD EPYC, Intel Xeon).", "PBEsol single points without a core hole and with each, in VASP, from a semilocal warm-up, 3 runs (159 to 160 atoms): 446 to 1,126 s each on 16 vCPUs (AMD EPYC).", "PBEsol single point without a core hole, in VASP, from a semilocal warm-up (160 atoms): 215 s on 16 vCPUs (AMD EPYC)."]}